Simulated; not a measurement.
{"formula": "NiCr3S6", "space_group": "R-3", "property": "magnetic moments under pressure", "method": {"name": "r²SCAN, from cells of slightly less and more volume with the shape and atoms relaxed, at 0 K", "program": "dft", "known_error": "In our tests of r²SCAN on three strongly magnetic metals, the net moment's fall with pressure was within 12% of the measured one in two of them, but three times too small in YFe₂, and in 29 crystals whose d ln m/d ln V was 1 or more, another meta-GGA found no magnetic order in half, and typically differed by a factor of two in the rest."}, "notes": ["The remaining notes are on the crystal's structure and ground state.", "Without a U, r²SCAN can turn an insulating sulfide or selenide with moments into a metal, as r²SCAN did GaV₄S₈ in our tests, though most such metals had no gap in HSE06 either.", "r²SCAN can give a metal moments that are too large, or that the real one lacks, and can choose the wrong order."], "caution": "The crystal's structure or ground state is in some doubt; see the notes after the results.", "values": {"log_moment_slope_with_log_volume": 0.68, "hydrostatic_bulk_modulus_GPa": 68.0}, "structure": {"cell": {"a": 5.954, "c": 16.455}, "sites": [["Ni", "3a", 0, 0, 0], ["Cr", "3b", 0, 0, 0.5], ["Cr", "6c", 0, 0, 0.1757], ["S", "18f", 0.006, 0.3461, 0.7534]], "relaxed_in": "r²SCAN", "starting_structure": "a calculated one from the Alexandria database"}, "ground_state": {"method": "r²SCAN", "program": "dft", "energy_above_hull_meV_per_atom": 50, "magnetic_order": "ferrimagnetic"}, "notes_on_the_results": {"notes": ["With 2% less and more volume (steps of 0.02 in ln V), and the shape and atoms relaxed, in the same magnetic order, the pressure changes by +1.43 and −1.29 GPa, which is a bulk modulus of 68.0 GPa. Each 1% of volume changes a by 0.24% and c by 0.53%.", "The integral of the spin density's size, which is 1.11 μB per atom, changes by −1.35% when squeezed and by +1.38% when stretched, so d ln m/d ln V is 0.68. The net moment changes by +0.035 and −0.042 μB per formula unit.", "The remaining notes are on the crystal's structure and ground state.", "The Ni ions lie on a symmetry axis and, by a rough count from the net moment, may have their d level partly filled, and no run started from a Jahn–Teller distortion that alternates from ion to ion. So r²SCAN could have missed a gap that needs such a distortion, or an order of the orbitals or charges."]}, "run_times": {"this_property": ["r²SCAN relaxation in a fixed cell, 7 runs (10 atoms, 648 k-points, spin-polarised): from 18 s (1 step) to 39 s (5 steps) on 16 vCPUs (AMD EPYC), summing to 3.2 min."]}}